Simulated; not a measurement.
{"material": "amorphous Ge₄₁Sb₂₇S₂₅Te₇", "family": "selector and phase-change alloys", "design": {"base": "Ge", "second": "Te", "second_percent": 7, "third": "S", "third_percent": 25, "fourth": "Sb", "fourth_percent": 27}, "nominal_atomic_percent": {"Ge": 41.0, "S": 25.0, "Sb": 27.0, "Te": 7.0}, "method": "A learned potential (a NEP) cooled 6 melts of about 100 atoms (starting temperature 1200 K) at 0.7 K/ps, under 0.3 GPa, and another, PET-MAD, annealed them. r²SCAN+rVV10 then relaxed each glass's atoms and volume at 0 K. The melts were cooled under a load, which was chosen to bring six trial glasses near their measured densities. So fast a quench leaves more disorder than a real glass has, and the composition may really crystallise or unmix. The cells were relaxed in r²SCAN+rVV10 at one k-point, without spin, first by VASP and then more tightly by our DFT code, which moved a cell's atoms by up to 0.17 Å. The density, the neighbours, the spectrum and HSE06's levels are our DFT code's, of the cells as it left them. The moduli, the formation energy and any dielectric constant are VASP's, of the cells as VASP had left them. A cell counts as relaxed if no force is over 0.15 eV/Å. A learned potential proposes how the ions follow a strain or a field, and directions in which it slides are pinned. That can leave one cell's modulus a fifth too high. The moduli are Voigt's averages, an upper bound. Neighbours are counted within 0.4 Å of the sum of their covalent radii but not across four-membered rings, and their means are over the atoms. The mean bond length averages each kind of bond's median. The formation energy is from the elements' crystals and molecules, whose runs had their own cutoff and k-meshes, with no correction. The electrons' responses are plain r²SCAN's. The spectrum is our DFT code's, of independent electrons on a 2×2×2 mesh, with the empty bands raised by HSE06's shift. Tauc's line is fitted where α is 100,000 to 400,000 per cm. The index is at 1550 nm, from that spectrum alone. The index leaves out the defects' absorption, below the Tauc gap or under 0.25 eV in r²SCAN. A nearly gapless cell's index can be a fifth from the others'. In plain r²SCAN the mean gap of the cells is 0.49 eV at Γ, but 0.21 eV on the spectrum's mesh, so a gap at Γ can overstate a cell's band gap.", "check_against_measurements": {"summary": "Against measurements on chalcogenide films and glasses, this method's mean error, and its root-mean-square error in a change, were: density 3% low and 4% (32 cases, and 1 with no value); Young's modulus 14% low and 20% (32 cases); index 7% high and 11% (18 cases); dielectric constant κ 4% high and 24% (8 cases, and 2 with no value); Tauc gap 22% low and 29% (27 cases). Over amorphous materials of all sorts, they were 1% high and 2% for 50 bond lengths, and 1% high and 13% for 53 coordination numbers. Between like materials the Tauc gap did no better than predicting no change. There were too few cases to judge dielectric constant κ. No formation energy or thermal conductivity was compared. The check didn't have our DFT code's relaxation, spectra and levels, so the errors with those are untested.", "properties": {"density": {"bar": "met", "least_change_taken_as_resolved": "10%"}, "Young's modulus": {"bar": "missed, with an error in a change of 20%, against a bar of 13% and 44% for predicting no change", "least_change_taken_as_resolved": "22%"}, "refractive index": {"bar": "missed, with an error in a change of 11%, against a bar of 3.5% and 22% for predicting no change", "least_change_taken_as_resolved": "13%"}, "mean bond length": {"bar": "missed, with an error in a change of 2.7% among films, against a bar of 2% and 22% for predicting no change", "least_change_taken_as_resolved": "4%"}, "mean coordination number": {"bar": "missed, with an error in a change of 13% (15% among films), against a bar of 10% and 69% for predicting no change", "least_change_taken_as_resolved": "17%"}}, "failed": {"Tauc gap, between like materials": "an error in a change of 29%, against a bar of 9% and 24% for predicting no change"}}, "density_g_per_cm3": {"mean": 4.884, "standard_error": 0.039, "cells": 6}, "youngs_modulus_gpa": null, "refractive_index": null, "tauc_gap_ev": {"mean": 0.403, "standard_error": 0.058, "cells": 6}, "mean_coordination": {"mean": 3.133, "standard_error": 0.011, "cells": 6}, "mean_bond_length_angstrom": {"mean": 2.553, "standard_error": 0.003, "cells": 6}, "formation_energy_ev_per_atom": {"mean": -0.005, "standard_error": 0.003, "cells": 6}, "reuss_lower_bound_on_youngs_modulus_gpa": null, "neighbours": {"Ge": {"Ge": {"number": 1.48, "median_distance_angstrom": 2.494}, "S": {"number": 1.154, "median_distance_angstrom": 2.301}, "Sb": {"number": 0.923, "median_distance_angstrom": 2.694}, "Te": {"number": 0.24, "median_distance_angstrom": 2.658}}, "S": {"Ge": {"number": 1.893, "median_distance_angstrom": 2.301}, "Sb": {"number": 0.34, "median_distance_angstrom": 2.5}}, "Sb": {"Ge": {"number": 1.401, "median_distance_angstrom": 2.694}, "S": {"number": 0.315, "median_distance_angstrom": 2.5}, "Sb": {"number": 1.259, "median_distance_angstrom": 2.909}, "Te": {"number": 0.216, "median_distance_angstrom": 2.843}}, "Te": {"Ge": {"number": 1.405, "median_distance_angstrom": 2.658}, "Sb": {"number": 0.833, "median_distance_angstrom": 2.843}}}, "spectrum": {"note": "Near and below the gap it includes the defect states that so fast a quench leaves. There one cell's transition can dominate, and so coarse a mesh can exaggerate it. Points that those lowest transitions dominate are left out.", "photon_energy_ev": [0.9, 1.4, 1.9, 2.4, 2.9, 3.4], "epsilon_2": [7.257, 10.708, 12.596, 13.871, 14.821, 14.858]}, "each_cells_hse06_gap_between_levels_at_gamma_ev": [0.5, 0.489, 0.485, 0.845, 0.955, 0.761], "hse06_shift_of_the_spectrum_ev": 0.26, "each_cells_refractive_index": [4.581, null, 4.764, 4.393, 4.467, 4.461], "notes_on_the_results": {"why_null": "Values of refractive_index and each_cells_refractive_index that aren't known to be sound are left out. Values of youngs_modulus_gpa and reuss_lower_bound_on_youngs_modulus_gpa that aren't known to be sound are left out.", "remarks": ["Cell 1 gave no response to a field. As VASP had left it, its gap in r²SCAN is under 0.25 eV, which is too narrow for a finite field.", "Cell 2 gave no response to a field. As VASP had left it, its gap in r²SCAN is under 0.25 eV on the spectrum's finer mesh, which is too narrow for a finite field, and its response is left out.", "Cell 3 gave no response to a field. As VASP had left it, its gap in r²SCAN is under 0.25 eV, which is too narrow for a finite field.", "Cell 4 gave no response to a field. As VASP had left it, its electrons didn't converge along every axis, and its response is left out.", "HSE06's highest filled and lowest empty levels at Γ may be a defect's.", "HSE06's shift is how much further apart it puts the six levels on each side of the gap, on average, than r²SCAN does.", "Tauc's line is fitted to the cells' mean r²SCAN spectrum of independent electrons, raised by HSE06's shift, where α is 100,000 to 400,000 cm⁻¹.", "The cells that have a spectrum have a mean density of 4.884 g/cm³."]}, "run_times": ["melt and quench on a learned NEP in LAMMPS, and an anneal on PET-MAD-S 1.6, 6 runs (97 to 103 atoms): 931 to 1,411 s each on 4 vCPUs (AMD EPYC).", "r²SCAN+rVV10 relaxation in our DFT code, 6 runs (97 to 103 atoms): 60 to 80 s each on 8 vCPUs (AMD EPYC).", "r²SCAN optical spectrum and HSE06 levels in our DFT code, 6 runs (97 to 103 atoms): 86 to 278 s each on 16 vCPUs (AMD EPYC, Intel Xeon)."]}